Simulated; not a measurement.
{"material": "amorphous Si₀.₆Dy₀.₄O₁.₅₄N₀.₁₇ on GaN", "family": "amorphous insulators on GaN and silicon carbide", "design": {"channel": "GaN", "host": "Si", "guest": "Dy", "share": 0.4, "nitrogen": 0.1}, "what": "one cell of amorphous Si₀.₆Dy₀.₄O₁.₅₄N₀.₁₇", "formula": "Dy16N6O63Si24", "method": "Quenched from the melt with the learned potential PET-MAD, which also gave the vibrations, and relaxed with its cell in r²SCAN (our DFT code). The gap with vibrations is from one snapshot, so its difference from the gap at rest is noisy. A gap is at Γ. It passes over one filled level for every 20 anions, and up to as many empty ones that are spread over fewer than ten atoms. The optical permittivity is from r²SCAN in VASP.", "check_against_measurements": {"summary": "Barriers for holes were compared with 18 photoemission values from three groups, mostly of simple oxides on GaN. A change of insulator within one group's values was 0.63 eV off, against 1.03 eV for predicting no change, but among the metal oxides alone it was hardly better than predicting no change. Barriers for electrons failed the same check (1.6 eV off, no better than no change), and oxynitrides, the interface's own dipole and the other properties are unchecked.", "properties": {"barrier for holes": {"bar": "missed, with an error in a change of 0.63 eV, where 0.5 was allowed and predicting no change gives 1.03", "least_change_taken_as_resolved": "0.65 eV"}}, "failed": {"barrier for electrons": "an error in a change of 1.63 eV, against a bar of 0.50 and 1.60 for predicting no change"}}, "known_limit": "Against 12 measured cases on GaN and SiC, ten of this method's conduction edges were within about 0.8 eV, as often high as low. MgO's was about 3 eV too low, and that of an oxide of Al and Ti 1.5 eV too high. So a change in the barrier for electrons between insulators was no better than predicting none. Where our DFT code holds a lanthanide's 4f shell in the core, it uses pslibrary's PAW files with an added f projector. That projector was set by agreement with VASP, so a repeat in VASP isn't wholly independent.", "caveats": ["The learned potential treated Dy as Y. DFT has Dy with its 4f shell in the core, so the edges leave out any 4f levels.", "By our own rule, a cell is partly crystallised if its cations' strongest Bragg peak is over half a perfect crystal's. Glassy ones have 0.15 to 0.4 of it, and some lie between.", "The hybrid's gaps of these glasses can miss those of real films by about 2 eV either way. Silica's is 9.9 eV against a measured 8.9 (Afanas'ev and Stesmans, 2000), and MgO's barriers on GaN are 2.3 eV for holes and 0.1 for electrons, against a measured 1.2 and 2.8 (Supardan and colleagues, 2019)."], "quench_ps": 13.8, "partly_crystallised": false, "density_g_cm3": 4.776, "optical_permittivity_zz": 2.929, "gap_ev": {"r2scan": 4.3, "hse06": 5.259, "dielectric_dependent_pbe0": 6.801, "dielectric_dependent_pbe0_with_vibrations": 6.38}, "cations": {"Dy": {"anions_around": 6.812, "median_bond_angstrom": 2.339}, "Si": {"anions_around": 4.042, "median_bond_angstrom": 1.641}}, "largest_force_left_ev_angstrom": 0.028, "structure_from_learned_potential": {"lattice_angstrom": [[11.517, 0.0, 0.0], [0.0, 11.517, 0.0], [0.0, 0.0, 11.517]], "sites_fractional": [["Dy", 0.8468, 0.9719, 0.087], ["O", 0.9633, 0.3146, 0.0446], ["O", 0.5827, 0.7595, 0.3109], ["Si", 0.7664, 0.8388, 0.8028], ["Si", 0.0613, 0.5582, 0.9939], ["O", 0.354, 0.8515, 0.1279], ["N", 0.3486, 0.878, 0.3672], ["Si", 0.5278, 0.6253, 0.9958], ["Si", 0.9277, 0.4077, 0.1443], ["O", 0.2635, 0.982, 0.9106], ["O", 0.3104, 0.6086, 0.5378], ["O", 0.0332, 0.4949, 0.4531], ["N", 0.5008, 0.2085, 0.631], ["Si", 0.4674, 0.4767, 0.285], ["O", 0.113, 0.6035, 0.2622], ["Si", 0.0555, 0.1162, 0.4895], ["O", 0.7009, 0.0739, 0.0414], ["Si", 0.8177, 0.1632, 0.536], ["O", 0.3827, 0.497, 0.7367], ["O", 0.1611, 0.8714, 0.234], ["O", 0.9688, 0.6956, 0.5146], ["O", 0.7897, 0.3002, 0.5275], ["O", 0.4258, 0.3429, 0.9438], ["Si", 0.1012, 0.4775, 0.3295], ["Si", 0.057, 0.9516, 0.2889], ["O", 0.9443, 0.381, 0.6945], ["Dy", 0.9971, 0.7975, 0.9023], ["O", 0.2898, 0.0625, 0.2101], ["O", 0.3466, 0.227, 0.4031], ["O", 0.4487, 0.4161, 0.4141], ["N", 0.225, 0.4054, 0.3289], ["Si", 0.0961, 0.3069, 0.9926], ["Si", 0.9185, 0.8258, 0.4896], ["Si", 0.5323, 0.7349, 0.7585], ["Si", 0.5991, 0.152, 0.9917], ["Dy", 0.6264, 0.0476, 0.7135], ["Dy", 0.2754, 0.6794, 0.1687], ["O", 0.0119, 0.3868, 0.254], ["O", 0.7351, 0.6419, 0.1648], ["O", 0.2794, 0.3798, 0.5685], ["O", 0.6148, 0.186, 0.8542], ["Dy", 0.4512, 0.7134, 0.4627], ["O", 0.8156, 0.8722, 0.9306], ["O", 0.7348, 0.8679, 0.2024], ["Si", 0.4168, 0.9728, 0.4536], ["Dy", 0.2997, 0.1652, 0.9373], ["O", 0.3982, 0.7747, 0.8045], ["O", 0.165, 0.515, 0.7027], ["O", 0.6102, 0.481, 0.2826], ["Dy", 0.9766, 0.5926, 0.6964], ["Dy", 0.1929, 0.207, 0.275], ["O", 0.0153, 0.9714, 0.8033], ["Dy", 0.5331, 0.3554, 0.7677], ["O", 0.7901, 0.4137, 0.1607], ["N", 0.5869, 0.5003, 0.0534], ["Dy", 0.1167, 0.2954, 0.6757], ["O", 0.2794, 0.1778, 0.7332], ["O", 0.8024, 0.9528, 0.7213], ["O", 0.9182, 0.1156, 0.4492], ["O", 0.4074, 0.6015, 0.2841], ["Si", 0.9082, 0.5684, 0.4635], ["Si", 0.9378, 0.0067, 0.6902], ["O", 0.4271, 0.39, 0.1794], ["O", 0.1834, 0.2408, 0.0801], ["O", 0.9626, 0.539, 0.0956], ["O", 0.4391, 0.0214, 0.7564], ["O", 0.7033, 0.3892, 0.7179], ["Si", 0.2899, 0.5095, 0.6308], ["Dy", 0.5429, 0.2286, 0.4494], ["N", 0.6189, 0.8498, 0.7955], ["O", 0.1399, 0.4433, 0.9826], ["O", 0.8578, 0.738, 0.7632], ["O", 0.9899, 0.0381, 0.2055], ["O", 0.5923, 0.268, 0.0758], ["Si", 0.3129, 0.3596, 0.4313], ["O", 0.5698, 0.746, 0.0675], ["Dy", 0.2737, 0.6349, 0.8447], ["Dy", 0.9462, 0.7001, 0.2203], ["O", 0.4712, 0.0871, 0.9994], ["Dy", 0.6579, 0.9281, 0.3882], ["N", 0.8292, 0.5316, 0.5758], ["Dy", 0.2019, 0.9432, 0.7408], ["O", 0.1493, 0.7667, 0.7801], ["O", 0.5042, 0.0607, 0.3811], ["O", 0.9682, 0.8208, 0.0862], ["O", 0.7832, 0.8356, 0.4788], ["Si", 0.5012, 0.3736, 0.0579], ["O", 0.562, 0.631, 0.8597], ["O", 0.8579, 0.5875, 0.3379], ["Si", 0.6493, 0.7561, 0.1883], ["O", 0.8675, 0.1345, 0.6652], ["O", 0.6973, 0.0951, 0.5087], ["O", 0.9734, 0.9128, 0.5835], ["O", 0.5322, 0.6835, 0.6312], ["Si", 0.6861, 0.5077, 0.166], ["O", 0.1098, 0.242, 0.4755], ["O", 0.3866, 0.626, 0.0103], ["Dy", 0.4349, 0.9073, 0.9485], ["O", 0.0727, 0.0876, 0.6286], ["O", 0.9892, 0.5948, 0.8833], ["Si", 0.3896, 0.1201, 0.6658], ["O", 0.5173, 0.8949, 0.5203], ["O", 0.1177, 0.0332, 0.3918], ["O", 0.1164, 0.2493, 0.8685], ["Si", 0.8141, 0.4, 0.6339], ["O", 0.337, 0.0363, 0.5576], ["O", 0.1525, 0.6627, 0.015], ["Si", 0.2993, 0.927, 0.2368], ["O", 0.9728, 0.855, 0.3557]]}, "structure_after_r2scan": {"lattice_angstrom": [[11.445, 0.061, -0.007], [0.061, 11.604, -0.146], [-0.007, -0.146, 11.432]], "sites_fractional": [["Dy", 0.847, 0.973, 0.0912], ["O", 0.9594, 0.3119, 0.0421], ["O", 0.584, 0.7586, 0.3117], ["Si", 0.7677, 0.8414, 0.8029], ["Si", 0.0598, 0.5549, 0.9908], ["O", 0.3535, 0.8497, 0.1265], ["N", 0.3498, 0.8751, 0.3681], ["Si", 0.5281, 0.6269, 0.9941], ["Si", 0.9258, 0.4084, 0.1418], ["O", 0.2636, 0.9854, 0.9119], ["O", 0.3096, 0.611, 0.5408], ["O", 0.0323, 0.4957, 0.4532], ["N", 0.5011, 0.205, 0.6267], ["Si", 0.467, 0.4787, 0.2849], ["O", 0.1138, 0.6011, 0.2628], ["Si", 0.0596, 0.112, 0.4955], ["O", 0.7031, 0.0774, 0.0427], ["Si", 0.8193, 0.1619, 0.5388], ["O", 0.3862, 0.498, 0.735], ["O", 0.1613, 0.8648, 0.2358], ["O", 0.9653, 0.695, 0.5137], ["O", 0.7915, 0.2977, 0.5281], ["O", 0.4264, 0.3438, 0.9399], ["Si", 0.1009, 0.4768, 0.3283], ["Si", 0.0578, 0.9476, 0.2923], ["O", 0.9451, 0.3859, 0.694], ["Dy", 0.9974, 0.7964, 0.9042], ["O", 0.286, 0.0575, 0.2141], ["O", 0.3483, 0.2255, 0.3973], ["O", 0.4507, 0.4138, 0.4109], ["N", 0.2232, 0.4007, 0.3267], ["Si", 0.0928, 0.3031, 0.9905], ["Si", 0.9182, 0.8258, 0.4925], ["Si", 0.5331, 0.7379, 0.7587], ["Si", 0.6008, 0.1532, 0.9902], ["Dy", 0.6235, 0.0424, 0.7083], ["Dy", 0.2742, 0.6798, 0.1696], ["O", 0.0101, 0.3875, 0.252], ["O", 0.7372, 0.6447, 0.1618], ["O", 0.2818, 0.381, 0.5648], ["O", 0.615, 0.1818, 0.8511], ["Dy", 0.4509, 0.7147, 0.4632], ["O", 0.8166, 0.8739, 0.9327], ["O", 0.7305, 0.8719, 0.2024], ["Si", 0.415, 0.9727, 0.4547], ["Dy", 0.3018, 0.1683, 0.9328], ["O", 0.398, 0.778, 0.8059], ["O", 0.1669, 0.5143, 0.7038], ["O", 0.6095, 0.4896, 0.2815], ["Dy", 0.9789, 0.5934, 0.6929], ["Dy", 0.1863, 0.2027, 0.2744], ["O", 0.0172, 0.9703, 0.8086], ["Dy", 0.5321, 0.3509, 0.7652], ["O", 0.7878, 0.4147, 0.1601], ["N", 0.5877, 0.5029, 0.0499], ["Dy", 0.1192, 0.3008, 0.6769], ["O", 0.2839, 0.1905, 0.7342], ["O", 0.8044, 0.955, 0.7253], ["O", 0.9219, 0.1124, 0.453], ["O", 0.4027, 0.6015, 0.2889], ["Si", 0.9045, 0.5675, 0.4616], ["Si", 0.9399, 0.0077, 0.695], ["O", 0.4271, 0.3951, 0.1753], ["O", 0.1821, 0.2393, 0.0785], ["O", 0.9609, 0.5372, 0.0933], ["O", 0.4337, 0.0245, 0.7551], ["O", 0.7022, 0.3902, 0.7174], ["Si", 0.2918, 0.5098, 0.6293], ["Dy", 0.5433, 0.2246, 0.4456], ["N", 0.6199, 0.852, 0.7944], ["O", 0.1357, 0.4381, 0.9793], ["O", 0.8613, 0.7412, 0.7615], ["O", 0.9945, 0.0372, 0.2097], ["O", 0.5942, 0.2721, 0.0725], ["Si", 0.3147, 0.3578, 0.4266], ["O", 0.5692, 0.7474, 0.0672], ["Dy", 0.2766, 0.6365, 0.8443], ["Dy", 0.9477, 0.6977, 0.221], ["O", 0.4724, 0.09, 0.0002], ["Dy", 0.6571, 0.9271, 0.3898], ["N", 0.8271, 0.5306, 0.5743], ["Dy", 0.2025, 0.9392, 0.7421], ["O", 0.1509, 0.7658, 0.7814], ["O", 0.5025, 0.0567, 0.3806], ["O", 0.967, 0.8195, 0.0902], ["O", 0.7819, 0.8383, 0.4852], ["Si", 0.5028, 0.3773, 0.0541], ["O", 0.5626, 0.6353, 0.8579], ["O", 0.8556, 0.5861, 0.3349], ["Si", 0.6496, 0.7578, 0.1877], ["O", 0.8672, 0.134, 0.6691], ["O", 0.6993, 0.0947, 0.5064], ["O", 0.9773, 0.9115, 0.5873], ["O", 0.5331, 0.6861, 0.6294], ["Si", 0.6863, 0.5122, 0.1648], ["O", 0.1119, 0.2371, 0.4812], ["O", 0.3864, 0.6258, 0.0105], ["Dy", 0.4332, 0.9106, 0.9537], ["O", 0.0751, 0.0858, 0.6354], ["O", 0.9873, 0.5958, 0.8816], ["Si", 0.3877, 0.1223, 0.6642], ["O", 0.5172, 0.8998, 0.5254], ["O", 0.121, 0.0261, 0.3976], ["O", 0.1121, 0.2438, 0.8652], ["Si", 0.8136, 0.4016, 0.6333], ["O", 0.3314, 0.0392, 0.5561], ["O", 0.1522, 0.6575, 0.0151], ["Si", 0.2985, 0.9238, 0.2387], ["O", 0.9711, 0.854, 0.3574]]}, "run_times": ["r²SCAN and HSE06 on the channel's crystal in our DFT code (4 atoms): 11 s on 16 vCPUs (Intel Xeon).", "melt, quench and vibrations of the glass with PET-MAD, 6 runs (109 atoms): 2,090 to 2,168 s each on 4 vCPUs (AMD EPYC).", "r²SCAN relaxation of the glass in our DFT code, 6 runs (109 atoms): 207 to 809 s each on 16 vCPUs (AMD EPYC, Intel Xeon).", "levels of the glass in our DFT code, once with HSE06 and twice with dielectric-dependent PBE0, 6 runs (109 atoms): 209 to 1,021 s each on 16 vCPUs (AMD EPYC, Intel Xeon).", "melt and quench of the insulator on the channel with PET-MAD, 10 runs (293 atoms): 909 to 2,349 s each on 16 vCPUs (AMD EPYC, Intel Xeon).", "r²SCAN relaxation of the stack in our DFT code, 10 runs (383 atoms): 430 to 835 s each on 16 vCPUs (AMD EPYC, Intel Xeon)."]}